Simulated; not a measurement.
{"formula": "Na2Ga2O3", "space_group": "C2/m", "property": "relaxed structure and formation energy", "method": {"name": "r²SCAN", "program": "dft", "known_error": "On oxides and halides in our tests, it missed measured formation enthalpies by 0.07 eV per atom and volumes by 1% on average. Its competing phases and elements may have used any of our builds. Put on one zero, their energies agreed within 0.13 meV per atom in nine of ten, but about one magnetic run in fifty ended in another state."}, "notes": ["A learned potential took the relaxation's first steps, and DFT finished it. No distortion of lower symmetry was looked for, except any that an order of spins or orbitals brings, so the crystal may be unstable against one.", "The hull is built from a list of measured and predicted phases of these elements, in the same method. Most of those were relaxed by a learned potential and then loosely by DFT, which in a few left the potential's cell as it was.", "A label such as Na1 counts that element's sites, in the structure's order.", "The formation energy is relative to bcc Na, α-Ga and O₂ molecules.", "Our list of phases has no other structure of this formula, so none was compared.", "The gap in r²SCAN is typically 20 to 30% too narrow, by our tests."], "structure": {"cell": {"a": 5.455, "b": 9.408, "c": 7.385, "beta": 103.99}, "sites": [["Na", "2a", 0, 0, 0], ["Na", "2d", 0, 0.5, 0.5], ["Na", "4g", 0, 0.3501, 0], ["Ga", "8j", 0.0566, 0.1683, 0.6698], ["O", "4i", 0.2245, 0, 0.7783], ["O", "8j", 0.2187, 0.1856, 0.2165]], "relaxed_in": "r²SCAN", "before_relaxation": {"source": "a calculated one, made by putting other elements into a structure from the Materials Project or the Crystallography Open Database and relaxing it with the learned potential PET-OMat", "space_group": "C2/m", "cell": {"a": 5.55, "b": 9.572, "c": 7.497, "beta": 104.17}, "sites": [["Na", "2a", 0, 0, 0], ["Na", "2d", 0, 0.5, 0.5], ["Na", "4g", 0, 0.3491, 0], ["Ga", "8j", 0.056, 0.168, 0.6687], ["O", "4i", 0.2234, 0, 0.7784], ["O", "8j", 0.2193, 0.1858, 0.2192]]}}, "values": {"formation_energy_eV_per_atom": -1.784, "energy_above_hull_meV_per_atom": 17, "cohesive_energy_eV_per_atom": 4.12, "band_gap_eV": 2.91, "gap_is_direct": false, "least_direct_gap_eV": 2.94, "density_g_per_cm3": 4.22, "volume_Å3_per_atom": 13.13, "magnetic_order": "none", "dimensions_of_bonding": 3, "is_polar": false, "nearest_neighbours_Å": {"Ga–O": 1.9, "Na–O": 2.27}, "neighbours": {"Na1": "6 O (2 at 2.27 and 4 at 2.47 Å) [NaO₆ octahedron, angles 78 to 102°]", "Na2": "6 O (2 at 2.82 and 4 at 2.87 Å) [NaO₆ octahedron, angles 75 to 105°]", "Na3": "6 O (2 at 2.34, 2 at 2.40 and 2 at 2.49 Å) [NaO₆ octahedron, angles 76 to 108°]", "Ga": "3 O (2 at 1.90 and 1 at 1.91 Å) and 1 Ga at 2.43 Å [GaO₃, with angles of 103 and 104°]", "O1": "2 Ga at 1.91 Å (112° apart) and 4 Na (1 at 2.27, 2 at 2.40 and 1 at 2.82 Å)", "O2": "2 Ga at 1.90 Å (111° apart) and 4 Na (3 at 2.34 to 2.49 and 1 at 2.87 Å)"}, "shortest_distances_of_other_pairs_Å": {"Na–Na": 2.82, "Na–Ga": 2.99}, "lowest_mixture_of_other_formulas": [{"formula": "NaGaO2", "space_group": "Pna2_1", "share_of_atoms": 0.77, "formation_energy_eV_per_atom": -2.06, "structure_is_from": "the Materials Project"}, {"formula": "Na7Ga13", "space_group": "R-3m", "share_of_atoms": 0.124, "formation_energy_eV_per_atom": -0.23}, {"formula": "Na8Ga2O7", "space_group": "P2_1/c", "share_of_atoms": 0.106, "formation_energy_eV_per_atom": -1.762, "structure_is_from": "the Materials Project"}], "energy_above_that_mixture_meV_per_atom": 17}, "notes_on_the_results": {"notes": ["Through their 6 O, Na1 and Na3 each share edges with 8 Na and 4 Ga, and corners with 2 Na (Na–O–Na 176 to 180°) and 4 Ga. Through its 6 O, Na2 shares edges with 6 Na, and corners with 6 Na (Na–O–Na 176 to 180°) and 12 Ga. Through its 3 O, Ga shares edges with 3 Na, and corners with 6 Na and 3 Ga (Ga–O–Ga 111 to 112°).", "No moments survive from a start with parallel spins.", "The band gap is indirect, from a point near k = (0, 0.56, 0.5) to the zone-boundary point k = (0, 0, 0.5). The least direct gap lies at the zone-boundary point k = (0, 0, 0.5). Here k is in the reciprocal axes of the conventional cell."]}, "run_times": {"relaxation_and_ground_state": ["The learned potential PET-MAD, first guess at the structure, which DFT may not use (14 atoms): 11 s on 4 vCPUs (AMD EPYC).", "r²SCAN single point (14 atoms, 45 k-points, spin-polarised): 13 s on 4 vCPUs (Intel Xeon 6975P-C).", "r²SCAN relaxation (14 atoms, 45 k-points, 7 steps): 10 s on 4 vCPUs (AMD EPYC 9R45).", "r²SCAN relaxation (14 atoms, 245 k-points, 2 steps): 5 s on 16 vCPUs (AMD EPYC).", "r²SCAN single point with band energies, 2 runs (14 atoms, 45 k-points): 8 s (bands at 14 k-points) and 20 s (bands at 105 k-points) on 4 vCPUs (Intel Xeon).", "Together these used 5.5 vCPU-minutes."]}}